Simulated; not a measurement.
{"formula": "SrYbSi4N7", "space_group": "P6_3mc", "property": "band gap and magnetic moments under pressure", "method": {"name": "r²SCAN, from cells of slightly less and more volume with the shape and atoms relaxed, at 0 K", "program": "dft", "known_error": "In our tests of r²SCAN on nine mostly stiff crystals without moments, the gap's dE/d ln V was on average 1.0 eV from the measured one and its dE/dP 7 meV per GPa, though a soft crystal's error per GPa can be many times that, and those tests say nothing of a magnet's slopes."}, "notes": ["The slopes leave out spin–orbit coupling, which can change them.", "The remaining notes are on the crystal's structure and ground state.", "r²SCAN binds trivalent Yb too weakly, by about 0.6 eV for each Yb atom beyond its usual error, and divalent YbCl₂ by 0.4, in our tests against measurement. It also puts Yb's filled 4f levels too high, which narrows the gap of a compound of divalent Yb or closes it.", "Beside the open 4f shell of trivalent Ce, Eu or Yb, the gap in r²SCAN usually opens at the 4f levels, and was 4 to 8 times too narrow in our tests on five oxides.", "r²SCAN can choose the wrong magnetic order, or give one to a crystal that really has none."], "caution": "Some of these results are doubtful; see the notes after them.", "structure": {"cell": {"a": 5.981, "c": 9.756}, "sites": [["Sr", "2b", "1/3", "2/3", 0], ["Yb", "2b", "1/3", "2/3", 0.3707], ["Si", "2a", 0, 0, 0.4464], ["Si", "6c", 0.1737, 0.8263, 0.6804], ["N", "2a", 0, 0, 0.2556], ["N", "6c", 0.154, 0.846, 0.5065], ["N", "6c", 0.4893, 0.5107, 0.7337]], "relaxed_in": "r²SCAN", "starting_structure": "a calculated one from the Materials Project"}, "values": {"gap_slope_with_pressure_meV_per_GPa": null, "gap_slope_with_log_volume_eV": null, "least_direct_gap_slope_with_log_volume_eV": null, "log_moment_slope_with_log_volume": null, "hydrostatic_bulk_modulus_GPa": null}, "ground_state": {"method": "r²SCAN", "program": "dft", "energy_above_hull_meV_per_atom": 0, "band_gap_eV": 0.47, "band_gap_with_spin_orbit_eV": 0.57, "magnetic_order": "ferromagnetic", "kind_of_order_is_decided_in_this_method": false}, "notes_on_the_results": {"notes": ["Under pressure the cell's shape doesn't follow smoothly, so the numbers that follow may be far off, and don't count as results. With 2% less and more volume (steps of 0.02 in ln V), and the shape and atoms relaxed, in the same magnetic order, the pressure changes by +3.93 and −3.59 GPa, which is a bulk modulus of 188 GPa. Each 1% of volume changes a by 0.34% and c by 0.32%. The r²SCAN gap changes by +99 meV when squeezed and by −100 meV when stretched, so dE/d ln V is −4.97 eV and dE/dP is 26.5 meV per GPa. The least direct gap changes by +107 meV when squeezed and by −106 meV when stretched, so its dE/d ln V is −5.32 eV and its dE/dP is 28.3 meV per GPa. The integral of the spin density's size, which is 0.08 μB per atom, changes by −0.03% when squeezed and by +0.05% when stretched, so d ln m/d ln V is 0.02. The net moment doesn't change.", "Its elastic constants didn't settle whether the structure is mechanically stable, and these results are for it with its symmetry kept.", "The remaining notes are on the crystal's structure and ground state.", "The magnetic order is undecided, since the lowest states are too close to rank with confidence.", "The gap depends on the order: in r²SCAN and on the same k-points, another state, with opposed spins and no net moment, has a gap that is 0.11 eV wider."]}, "run_times": {"this_property": ["r²SCAN relaxation in a fixed cell, 8 runs (26 atoms, 144 k-points, spin-polarised): from 1.9 min (1 step) to 20 min (7 steps) on 16 vCPUs (AMD EPYC), summing to 57 min.", "r²SCAN single point with band energies, 3 runs (26 atoms, 144 k-points, bands at 52 k-points, spin-polarised): 2.0 to 2.1 min each on 16 vCPUs (AMD EPYC), summing to 6.1 min.", "Together these used 17 vCPU-hours."]}}